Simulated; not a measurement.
{"formula": "Tl4Dy3ScS8", "space_group": "R-3m", "property": "band gap", "method": {"name": "HSE06, without phonons or spin–orbit coupling, but for the values that name the coupling", "program": "our DFT code", "known_error": "In our tests on six semiconductors with 4f electrons in the core, HSE06's gap was narrower than the measured one, mostly an edge of absorption, by 0.35 eV on average and by up to 0.6."}, "notes": ["Whether the gap is direct is left open, since the calculated cell is nearly 4 copies of a smaller one, whose bands it folds together.", "Real 4f levels can lie within the gap, and absorb light below it.", "The remaining notes are on the crystal's structure and ground state.", "Dy is calculated as trivalent, with its 4f electrons held in the core, so their moment and levels are left out. Its PAW file is pslibrary's, regenerated with an added f projector that was set by agreement with VASP.", "The ground state's values with spin–orbit coupling are our DFT code's without it, plus the changes that VASP finds in r²SCAN, since our DFT code can't add it with our PAW files that hold 4f electrons in the core."], "caution": "The crystal's structure or ground state is in some doubt; see the notes after the results.", "values": {"band_gap_eV": 1.74, "gap_type": null, "least_direct_gap_eV": null, "band_gap_with_spin_orbit_eV": 1.6}, "structure": {"cell": {"a": 7.864, "c": 22.359}, "sites": [["Tl", "3a", 0, 0, 0], ["Tl", "9e", 0.5, 0, 0], ["Dy", "9d", 0.5, 0, 0.5], ["Sc", "3b", 0, 0, 0.5], ["S", "6c", 0, 0, 0.2338], ["S", "18h", 0.1611, 0.8389, 0.5654]], "relaxed_in": "r²SCAN+rVV10", "starting_structure": "a calculated one from the Alexandria database"}, "ground_state": {"method": "r²SCAN+rVV10", "program": "our DFT code", "energy_above_hull_meV_per_atom": 9, "band_gap_eV": 1.43, "band_gap_with_spin_orbit_eV": 1.28, "magnetic_order_without_4f_moments": "none"}, "notes_on_the_results": {"notes": ["The gap with spin–orbit coupling is HSE06's, less the 0.14 eV that the coupling takes from the gap in VASP's r²SCAN on this structure. That is only an estimate, and may be too wide, since VASP's band edges weren't searched for. The coupling can't be added in our DFT code, since our PAW files with 4f electrons in the core are only scalar-relativistic.", "The remaining notes are on the crystal's structure and ground state.", "The ground state's band edges weren't searched for again with spin–orbit coupling, so its gap with that may be too wide."]}, "run_times": {"this_property": ["Our DFT code, HSE06 single point with band energies (16 atoms, 50 k-points, bands at 2 k-points): 2.7 min on 16 vCPUs (Intel Xeon)."]}}